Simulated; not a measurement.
{"formula": "AuNbS2", "space_group": "P-6m2", "property": "band gap", "method": {"name": "HSE06, without phonons or spin–orbit coupling, but for the values that name the coupling", "program": "dft", "known_error": "In our tests on 27 semiconductors to which it gave under 1 eV, HSE06 missed the measured gap by 0.2 eV on average."}, "notes": ["HSE06's band edges were sought on its k-mesh, at points where the ground state's bands lie at or near their edges, and where its own levels pointed to a narrower gap. So a place that symmetry doesn't fix is usually taken from those bands, and is only rough.", "The change that spin–orbit coupling makes to the gap is from HSE06 made self-consistent with it.", "In our tests on 16 gaps under 4 eV, HSE06 with the coupling was 0.2 eV narrower than measured on average, and it can be 1 eV narrower in an ionic crystal.", "Coordinates of k are in the reciprocal axes of the conventional cell."], "caution": "Some of these results are doubtful; see the notes after them.", "values": {"band_gap_eV": 0.1, "gap_type": "indirect", "valence_top_at": "H", "conduction_bottom_at": "near k = (0.19, 0.19, 0)", "least_direct_gap_eV": 1.23, "least_direct_gap_at": "near k = (0.2, 0.2, 0)", "band_gap_with_spin_orbit_eV": 0.0}, "structure": {"cell": {"a": 3.351, "c": 7.725}, "sites": [["Au", "1a", 0, 0, 0], ["Nb", "1d", "1/3", "2/3", 0.5], ["S", "2g", 0, 0, 0.3006]], "relaxed_in": "r²SCAN", "starting_structure": "a calculated one, made by putting other elements into a structure from the Materials Project or the Crystallography Open Database and relaxing it with the learned potential PET-OMat"}, "ground_state": {"method": "r²SCAN", "program": "dft", "energy_above_hull_meV_per_atom": 0, "band_gap_eV": 0.0, "band_gap_with_spin_orbit_eV": 0.0, "magnetic_order": "none"}, "notes_on_the_results": {"notes": ["With the coupling, any gap is under 0.05 eV.", "The remaining notes are on the crystal's structure and ground state.", "The ground state's bands, in r²SCAN, touch or overlap only slightly, and that functional can close a real gap."]}, "run_times": {"this_property": ["HSE06 single point with band energies, 2 runs (4 atoms): 8 s (75 k-points, bands at 2 k-points) and 16 s (256 k-points, bands at 4 k-points) on 16 vCPUs (AMD EPYC).", "HSE06 single point (4 atoms, 256 k-points): 13 s on 16 vCPUs (AMD EPYC).", "HSE06+SOC single point with band energies, 2 runs (4 atoms): 30 s (75 k-points, bands at 2 k-points) and 93 s (256 k-points, bands at 3 k-points) on 16 vCPUs (AMD EPYC).", "Together these used 43 vCPU-minutes."]}}